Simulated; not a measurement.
{"formula": "Y4Ir", "space_group": "I4/m", "property": "altermagnetism and spin splitting", "method": {"name": "r²SCAN", "program": "dft", "known_error": "Its classing of a given order agreed with a second analysis for all 137 antiferromagnets in our tests, so it is as sure as the calculated order and structure."}, "notes": ["In the calculated order, spins are opposed in all of the Y–Y pairs at 3.32 Å and in none at 3.57 Å. The real crystal's pattern can be another.", "The values leave out spin–orbit coupling."], "caution": "The crystal's structure or ground state is in some doubt; see the notes after the results.", "values": {"is_altermagnet": false, "largest_spin_moment_within_a_sphere_μB": 0.1, "best_other_order_less_best_altermagnet_meV_per_magnetic_atom": -13}, "structure": {"cell": {"a": 8.895, "c": 3.57}, "sites": [["Y", "8h", 0.2458, 0.4282, 0], ["Ir", "2a", 0, 0, 0]], "relaxed_in": "r²SCAN", "starting_structure": "a calculated one from the Alexandria database"}, "ground_state": {"method": "r²SCAN", "program": "dft", "energy_above_hull_meV_per_atom": 78, "magnetic_order": "antiferromagnetic"}, "notes_on_the_results": {"notes": ["It isn't an altermagnet, since a translation takes one spin's atoms to the other's, which makes the two spins' bands the same at every k-point. Of the orders that were searched, the best altermagnet lies 13 meV per Y higher. That compares the best order of each sort on the structure and k-points of the search's rougher runs, and so leaves out what each gains by relaxing.", "The remaining notes are on the crystal's structure and ground state.", "DFT often gives a metal weak moments that the real one lacks, so this one's may not be real."]}}